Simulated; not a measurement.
{"formula": "YZr3Fe8", "space_group": "R3m", "property": "magnetic moments under pressure", "method": {"name": "r²SCAN, from cells of slightly less and more volume with the shape and atoms relaxed, at 0 K", "program": "dft", "known_error": "In our tests of r²SCAN on three strongly magnetic metals, the net moment's fall with pressure was within 12% of the measured one in two of them, but three times too small in YFe₂, and in 29 crystals whose d ln m/d ln V was 1 or more, another meta-GGA found no magnetic order in half, and typically differed by a factor of two in the rest."}, "notes": ["The remaining notes are on the crystal's structure and ground state.", "r²SCAN puts the magnetic metals Cr, Fe and Co too low in energy beside many of their compounds, so one that has been made can seem unstable, most of all where that element is among its competing phases.", "r²SCAN can give a metal moments that are too large, or that the real one lacks, and can choose the wrong order."], "structure": {"cell": {"a": 5.065, "c": 24.818}, "sites": [["Y", "3a", 0, 0, 0], ["Zr", "3a", 0, 0, 0.1257], ["Zr", "3a", 0, 0, 0.4998], ["Zr", "3a", 0, 0, 0.624], ["Fe", "3a", 0, 0, 0.3124], ["Fe", "3a", 0, 0, 0.8125], ["Fe", "9b", 0.1662, 0.8338, 0.3971], ["Fe", "9b", 0.1673, 0.8327, 0.8945]], "relaxed_in": "r²SCAN", "starting_structure": "a calculated one from the Alexandria database"}, "values": {"log_moment_slope_with_log_volume": 1.05, "hydrostatic_bulk_modulus_GPa": 126}, "ground_state": {"method": "r²SCAN", "program": "dft", "energy_above_hull_meV_per_atom": 18, "magnetic_order": "ferrimagnetic"}, "notes_on_the_results": {"notes": ["With 2% less and more volume (steps of 0.02 in ln V), and the shape and atoms relaxed, in the same magnetic order, the pressure changes by +2.60 and −2.43 GPa, which is a bulk modulus of 126 GPa. Each 1% of volume changes a by 0.33% and c by 0.33%.", "The integral of the spin density's size, which is 2.22 μB per atom, changes by −2.13% when squeezed and by +2.05% when stretched, so d ln m/d ln V is 1.05. The net moment changes by −0.181 and +0.155 μB per formula unit."]}, "run_times": {"this_property": ["r²SCAN relaxation in a fixed cell, 5 runs (12 atoms, 500 k-points, spin-polarised): from 22 s to 84 s (both of those: 3 steps) on 16 vCPUs, summing to 3.9 min."]}}